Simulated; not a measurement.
{"formula": "BaSnP2", "space_group": "I-42d", "property": "electric field gradients and quadrupole couplings", "method": {"name": "r²SCAN+rVV10", "program": "dft", "known_error": "In our tests on 74 crystals, 83 quadrupole couplings of various elements lay typically 10% from the measured ones, and within 25% four times in five, though small ones can be far off."}, "notes": ["The gradients are for atoms at rest. Vzz is the tensor's principal value of largest size. A coupling is the size of eQVzz/h, for the isotope's tabulated quadrupole moment Q (Stone, IAEA, INDC(NDS)-0833, 2021).", "Spin–orbit coupling is left out, which can move the gradients at and beside Sn. In our tests it moved some heavy elements' by next to nothing, and Bi's in Bi₂Se₃ by over half."], "caution": "Some of these results are doubtful; see the notes after them.", "values": {"sites": {"Ba": {"Vzz_1e21_V_per_m2": 8.4, "asymmetry": 0.0, "Vzz_axis": "along c", "isotope": "137Ba", "quadrupole_coupling_size_MHz": 48.0, "highest_NQR_line_MHz": 24.0}, "Sn": {"Vzz_1e21_V_per_m2": 10.2, "asymmetry": 0.0}, "P": {"Vzz_1e21_V_per_m2": 6.9, "asymmetry": 0.86}}}, "structure": {"cell": {"a": 7.451, "c": 8.282}, "sites": [["Ba", "4a", 0, 0, 0], ["Sn", "4b", 0, 0, 0.5], ["P", "8d", 0.3235, 0.25, 0.125]], "relaxed_in": "r²SCAN+rVV10", "starting_structure": "a calculated one from the Alexandria database"}, "ground_state": {"method": "r²SCAN+rVV10", "program": "dft", "energy_above_hull_meV_per_atom": 66, "magnetic_order": "none"}, "notes_on_the_results": {"notes": ["Where the asymmetry is near 1, Vzz's sign and axis say little.", "The remaining notes are on the crystal's structure and ground state.", "At its size, the gap in r²SCAN+rVV10 is typically 20 to 40% too narrow, by our tests, and can be under half the real one."]}, "run_times": {"this_property": ["r²SCAN+rVV10 single point with electric field gradients (8 atoms, 192 k-points): 22 s on 4 vCPUs (Intel Xeon)."]}}